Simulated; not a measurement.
{"formula": "CaCu3V4O12", "space_group": "R-3", "property": "Bader charges", "method": {"name": "r²SCAN+U (U = 1 eV on V), with Bader's analysis of the density", "program": "our DFT code", "known_error": "In our tests on over 100 crystals, our DFT code's and VASP's mean charges of an element differed by 0.01 e in the median, and by about 0.3 e at most, in perchlorates, where our DFT code's match a calculation with all the electrons."}, "notes": ["A Bader charge is not an oxidation state: in a salt it's usually smaller, and in an alloy it also counts how the atoms share the space.", "Our own script averages the atoms' charges, and gives any maximum of the density on a bond between two like atoms of a non-metal or metalloid to those atoms.", "Electrons between the atoms, as in an electride, count as an atom's unless the density has a maximum there.", "The remaining notes are on the crystal's structure and ground state.", "The measured crystal that matches it was made under high pressure, and may be only metastable at normal pressure.", "r²SCAN binds monovalent Cu in oxides too weakly against divalent Cu and the metal, by about 0.1 eV for each Cu atom in our test against measurement. So it makes Cu₂O unstable against CuO and Cu, though the real one is stable.", "r²SCAN+U can choose the wrong magnetic order, or give one to a crystal that really has none.", "With a U, an order of the d orbitals can distort a crystal far more than it really does."], "caution": "The crystal's structure or ground state is in some doubt; see the notes after the results.", "values": {"mean_charges_e": {"Ca": 1.6, "Cu": 1.18, "V": 2.23, "O": -1.17}, "mean_basin_volumes_Å3": {"Ca": 10.6, "Cu": 9.4, "V": 6.7, "O": 10.7}}, "structure": {"cell": {"a": 10.324, "c": 6.3}, "sites": [["Ca", "3a", 0, 0, 0], ["Cu", "9e", 0.5, 0, 0], ["V", "3b", 0, 0, 0.5], ["V", "9d", 0.5, 0, 0.5], ["O", "18f", 0.0183, 0.1593, 0.6789], ["O", "18f", 0.0443, 0.2645, 0.074]], "relaxed_in": "r²SCAN+U (U = 1 eV on V)", "starting_structure": "a measured one from the Crystallography Open Database"}, "ground_state": {"method": "r²SCAN+U", "program": "our DFT code", "energy_above_hull_meV_per_atom": 17, "magnetic_order": "ferrimagnetic"}, "notes_on_the_results": {"notes": ["The remaining notes are on the crystal's structure and ground state.", "The crystal's relaxation began in space group Im-3 with 20 atoms in the primitive cell, and didn't keep that symmetry.", "The crystal comes out as a metal with its U, which suits insulators: a U favours moments, and an order of charges or orbitals that would open a gap can be missed."]}, "run_times": {"this_property": ["Our DFT code, r²SCAN+U single point with Bader charges (20 atoms, 8×8×8 k-mesh, spin-polarised): 2.8 min on 16 vCPUs (AMD EPYC)."]}}